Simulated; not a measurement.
{"material": "R-3c InF₃(0001) on R-3 NiTiO₃(0001)", "family": "junctions of semiconductors and insulators", "design": {"substrate": "NiTiO3", "film": "InF3", "fit": 1}, "method": "One abrupt interface between two stoichiometric slabs in vacuum, at 0 K, with the film strained to the substrate. Indices are on the axes of each space group's standard setting. Each crystal was relaxed beforehand in r²SCAN+rVV10 in VASP. The learned potential PET-MAD ranked its faces and endings, and with D3 chose the arrangement, and but for magnetic metals and some other magnets set the film's thinning and inner displacements and each slab's far face, which DFT holds as they are. r²SCAN+rVV10 in our DFT code (PAW, 480 eV, dipole correction) relaxed up to 6 Å on each side of the interface, and the same atoms of each slab alone, for up to three pairs of endings. The values are those of the pair with the highest work of separation less the cost of its two cuts, which is the potential's less what the bare slabs gain in DFT. Band edges are those of the unstrained bulk crystals in HSE06, plus any spin–orbit shift from r²SCAN in VASP, lined up by the atoms' potentials in each slab's middle, and followed to the interface along any field there.", "check_against_measurements": {"summary": "The valence offsets were compared with published measurements on 103 pairs, whatever face was measured, and the conduction offsets on 40, many of them derived from measured gaps. They were 0.91 and 0.93 eV off (root mean square). Half of the valence offsets were within 0.38 eV, but 19 missed by over 1 eV, and the worst by 3.9 eV. Sorted afterwards, those with a face that is said to be made neutral by a partly filled plane, or with a warning of a field, did no better than predicting no change, and those with a gap of over 6 eV were about 1.2 eV off. The work and the dipole are unchecked. About a fifth of the library was added after this comparison: most of its magnets, ordered alloys and semimetals, every crystal of over 24 atoms, and those with Pr, Nd or a noble gas.", "properties": {"valence offset": {"bar": "missed, with a mean error in a change of 0.92 eV, against a bar of 0.35 and 1.76 for predicting no change", "least_change_taken_as_resolved": "0.95 eV"}, "conduction offset": {"bar": "missed, with a mean error in a change of 0.70 eV, against a bar of 0.35 and 1.42 for predicting no change", "least_change_taken_as_resolved": "0.95 eV"}}}, "known_limit": "Our DFT code often warns that a k-mesh, which is shifted off Γ, lacks the crystal's symmetry. For 107 bulk crystals with that warning, the HSE06 gaps were within 0.1 eV of VASP's. Its effect on the slabs is untested.", "warnings": ["HSE06 can miss a magnet's gap by over 1 eV. It makes those of iron(III)'s and chromium(III)'s oxides too wide, and those of manganese(II)'s compounds too narrow.", "Nothing tests how far the two crystals would react in time, or whether this interface could be grown. Other faces, endings or oxygen contents can give very different values."], "caution": "Some of these results are doubtful; see the notes after them.", "substrate": {"formula": "NiTiO3", "space_group": "R-3", "lattice_lengths_A": [5.018, 5.018, 13.658], "face": "(0001)", "cells_in_the_ending": 1, "outer_planes_before_relaxing": "Ni, O₃ at 0.9 Å, Ti at 1.7 Å, Ti at 2.4 Å", "on_the_relaxed_bare_face": "each element's outermost atom lies at a depth of 0.0 Å for Ni, 0.5 Å for O and 1.3 Å for Ti", "hse06_gap_eV": 4.17, "r2scan_rvv10_gap_without_spin_orbit_coupling_eV": 2.34, "spin_orbit_coupling_included": false, "bare_ionisation_energy_eV": 6.54, "bare_electron_affinity_eV": 2.37}, "film": {"formula": "InF3", "space_group": "R-3c", "lattice_lengths_A": [5.083, 5.083, 14.821], "face": "(0001)", "cells_in_the_ending": 2, "outer_planes_before_relaxing": "In, F₆ at 1.2 Å, In₂ at 2.5 Å", "on_the_relaxed_bare_face": "each element's outermost atom lies at a depth of 0.0 Å for F and 0.8 Å for In", "note": "The lattice lengths are the unstrained crystal's, and the bare levels the strained film's.", "hse06_gap_eV": 6.44, "r2scan_rvv10_gap_without_spin_orbit_coupling_eV": 5.04, "spin_orbit_coupling_included": true, "bare_ionisation_energy_eV": 11.22, "bare_electron_affinity_eV": 4.79}, "fit": "2 cells of InF₃(0001) on 2 of NiTiO₃(0001), with [11-20] along [2-1-10], in 43.6 Å² and 144 atoms; the film is strained by −1.3% and −1.3% in the plane and +1.8% along its normal", "values": {"valence_offset_eV": -3.38, "conduction_offset_eV": -1.1, "work_of_separation_J_per_m2": 1.36, "shortest_distance_across_A": 1.99, "interface_dipole_eV": 1.31, "alignment": "staggered (type II), with the lower conduction edge in InF₃ and the higher valence edge in NiTiO₃"}, "standard_errors": {}, "definitions": {"valence_offset_eV": "The film's valence edge less the substrate's.", "conduction_offset_eV": "The film's conduction edge less the substrate's.", "work_of_separation_J_per_m2": "The energy to part the interface into two relaxed slabs, with the film still strained.", "shortest_distance_across_A": "The shortest distance between an atom of the substrate and one of the film.", "interface_dipole_eV": "How far joining raises the film's levels against the substrate's, from where a common vacuum level puts them."}, "search": ["the learned potential PET-MAD, with D3's dispersion, relaxed 32 placings, and has a work of separation of 2.00 J/m² for this one", "NiTiO₃ ends, before relaxing and in one cell of its face, in Ni, O₃ at 0.9 Å, Ti at 1.7 Å, Ti at 2.4 Å", "InF₃(0001) is made neutral by a partly filled outer plane, and ends, before relaxing and in 2 cells of its face, in In, F₆ at 1.2 Å, In₂ at 2.5 Å", "the potential has no spin, and was given Mg in place of Ni"], "other_endings": [], "bonding": "shortest distance across 1.99 Å (F–Ni, the film's atom first); contacts within 1.17 times their covalent radii and 0.7 Å of both atoms' shortest: F–Ni 6.9 per nm² at 1.99–2.03 Å, In–O 6.9 per nm² at 2.11–2.13 Å", "magnetism": ["bulk NiTiO₃ is antiferromagnetic, with 1.6 µB on Ni, which came lowest from 8 collinear starts in VASP's r²SCAN before it was relaxed, by 3 meV for each magnetic atom; longer and non-collinear orders weren't tried, and the real crystal's may differ", "in our DFT code's spheres, which differ from VASP's, its magnetic atoms nearest the interface have 1.6 to 1.7 µB on Ni, against 1.5 µB on Ni at the bare face; inside the slab they have 1.6 µB on Ni", "NiTiO₃'s cells are counted as magnetic ones, and its slab's moments needn't cancel", "with spins started as in the bulk, the joined cell has 0.0 µB, and its parts 0.0"], "moments_of_the_structures_atoms_bohr_magnetons": [1.55, 0.08, 0.08, 0.08, 0.01, -0.04, -0.07, -0.07, -0.07, -1.62, -1.63, -0.07, -0.07, -0.07, -0.04, 0.05, 0.07, 0.07, 0.07, 1.62, 1.62, 0.07, 0.07, 0.07, 0.05, -0.04, -0.07, -0.07, -0.07, -1.62, -1.62, -0.07, -0.07, -0.07, -0.03, 0.01, 0.05, 0.03, 0.04, 1.66, 1.55, 0.08, 0.08, 0.08, 0.01, -0.04, -0.07, -0.07, -0.07, -1.62, -1.63, -0.07, -0.07, -0.07, -0.04, 0.05, 0.07, 0.07, 0.07, 1.62, 1.62, 0.07, 0.07, 0.07, 0.05, -0.04, -0.07, -0.07, -0.07, -1.62, -1.62, -0.07, -0.07, -0.07, -0.05, 0.01, 0.03, 0.05, 0.04, 1.63, -0.0, 0.0, -0.0, 0.0, -0.0, 0.0, 0.0, 0.0, 0.0, 0.0, 0.0, 0.0, -0.0, -0.0, 0.0, -0.0, 0.0, 0.0, 0.0, -0.0, -0.0, 0.0, 0.0, -0.0, -0.0, -0.0, 0.0, 0.0, -0.0, 0.0, 0.0, 0.0, 0.0, 0.0, 0.0, 0.0, 0.0, 0.0, 0.0, 0.0, 0.0, 0.0, 0.0, 0.0, 0.0, 0.0, 0.0, 0.0, 0.0, 0.0, 0.0, 0.0, 0.0, 0.0, 0.0, 0.0, 0.0, 0.03, 0.03, 0.02, 0.02, 0.01, 0.02, -0.0], "structure": {"cell_A": [[5.018, 0.0, 0.0], [0.0, 8.692, 0.0], [0.0, 0.0, 50.4]], "symbols": "Ni O O O Ti Ti O O O Ni Ni O O O Ti Ti O O O Ni Ni O O O Ti Ti O O O Ni Ni O O O Ti Ti O O O Ni Ni O O O Ti Ti O O O Ni Ni O O O Ti Ti O O O Ni Ni O O O Ti Ti O O O Ni Ni O O O Ti Ti O O O Ni In F F F F F F In In F F F F F F In In F F F F F F In In F F F F F F In In F F F F F F In In F F F F F F In In F F F F F F In In F F F F F F In", "substrate_atoms": 80, "positions_from_the_learned_potential_A": [[2.51, 1.45, 7.01], [1.62, 3.08, 7.36], [4.36, 1.4, 7.36], [4.05, 4.21, 7.36], [5.02, 2.9, 8.2], [5.02, 8.69, 8.7], [0.84, 4.21, 9.57], [0.72, 1.51, 9.57], [3.46, 2.97, 9.57], [2.51, 1.45, 10.53], [5.02, 2.9, 11.06], [1.69, 0.14, 12.0], [1.79, 2.81, 12.0], [4.05, 1.39, 12.0], [2.51, 4.35, 12.79], [2.51, 1.45, 13.41], [0.82, 1.31, 14.2], [3.23, 2.98, 14.2], [3.48, 0.06, 14.2], [0.0, 2.9, 15.15], [5.02, 0.0, 15.6], [4.2, 1.59, 16.55], [4.3, 4.26, 16.55], [1.54, 2.84, 16.55], [2.51, 1.45, 17.35], [5.02, 2.9, 17.96], [3.33, 2.76, 18.76], [3.23, 0.09, 18.76], [0.97, 1.51, 18.76], [2.51, 4.34, 19.69], [2.51, 1.47, 20.3], [1.66, 3.08, 21.16], [4.33, 1.36, 21.21], [4.05, 4.25, 21.16], [0.01, 2.92, 22.11], [5.0, 0.06, 22.62], [0.88, 4.22, 23.32], [0.77, 1.47, 23.37], [3.46, 3.01, 23.34], [2.47, 1.74, 24.5], [5.02, 5.8, 7.01], [4.13, 7.43, 7.36], [1.85, 5.75, 7.36], [1.54, 8.56, 7.36], [2.51, 7.24, 8.2], [2.51, 4.35, 8.7], [3.35, 8.56, 9.57], [3.23, 5.86, 9.57], [0.95, 7.32, 9.57], [5.02, 5.8, 10.53], [2.51, 7.24, 11.06], [4.2, 4.49, 12.0], [4.3, 7.16, 12.0], [1.54, 5.74, 12.0], [0.0, 8.69, 12.79], [5.02, 5.79, 13.41], [3.33, 5.65, 14.2], [0.72, 7.33, 14.2], [0.97, 4.4, 14.2], [2.51, 7.24, 15.15], [2.51, 4.35, 15.6], [1.69, 5.94, 16.55], [1.79, 8.61, 16.55], [4.05, 7.19, 16.55], [0.0, 5.79, 17.35], [2.51, 7.24, 17.96], [0.82, 7.1, 18.76], [0.72, 4.43, 18.76], [3.48, 5.85, 18.76], [5.02, 0.01, 19.72], [5.01, 5.78, 20.26], [4.16, 7.4, 21.15], [1.83, 5.74, 21.11], [1.52, 8.6, 21.16], [2.51, 7.24, 21.91], [2.52, 4.32, 22.53], [3.29, 8.64, 23.41], [3.23, 5.9, 23.39], [0.87, 7.25, 23.43], [4.97, 5.53, 24.41], [0.02, 6.15, 42.35], [3.95, 7.99, 42.99], [1.89, 1.7, 43.29], [1.32, 7.56, 43.1], [1.07, 4.5, 43.14], [3.55, 5.2, 43.39], [4.36, 2.37, 43.3], [0.34, 0.68, 42.45], [2.76, 3.45, 42.54], [1.51, 0.11, 40.77], [4.21, 7.08, 40.65], [4.18, 1.52, 40.88], [4.1, 4.28, 41.03], [1.61, 2.93, 40.86], [1.58, 5.87, 40.9], [2.41, 7.32, 39.63], [4.96, 2.96, 39.59], [0.77, 1.54, 38.36], [3.29, 2.93, 38.36], [3.22, 0.08, 38.37], [3.28, 5.89, 38.36], [0.78, 7.28, 38.36], [0.71, 4.42, 38.37], [2.43, 1.52, 37.11], [4.94, 5.86, 37.11], [4.07, 1.49, 35.84], [1.56, 0.1, 35.86], [1.63, 2.96, 35.85], [1.57, 5.83, 35.84], [4.07, 4.44, 35.86], [4.14, 7.3, 35.85], [4.94, 0.06, 34.59], [2.43, 4.41, 34.59], [3.28, 2.99, 33.33], [0.78, 4.38, 33.33], [0.71, 1.53, 33.34], [0.77, 7.34, 33.33], [3.29, 0.03, 33.33], [3.22, 5.87, 33.34], [4.94, 2.97, 32.08], [2.43, 7.31, 32.08], [1.57, 2.94, 30.81], [4.07, 1.55, 30.83], [4.14, 4.4, 30.82], [4.07, 7.28, 30.81], [1.56, 5.89, 30.83], [1.63, 0.06, 30.82], [2.42, 1.51, 29.62], [4.93, 5.87, 29.58], [0.79, 4.47, 28.3], [3.28, 5.78, 28.28], [3.31, 2.87, 28.32], [3.2, 0.07, 28.31], [0.78, 1.57, 28.33], [0.67, 7.36, 28.28], [2.46, 4.28, 27.09], [4.89, 0.19, 27.14], [4.0, 4.59, 25.77], [1.67, 2.91, 25.81], [1.45, 5.78, 25.83], [1.59, 0.18, 25.87], [4.26, 7.24, 25.87], [3.94, 1.33, 25.76], [2.47, 7.3, 24.82]], "relaxed_positions_A": [[2.51, 1.45, 7.01], [1.62, 3.08, 7.36], [4.36, 1.4, 7.36], [4.05, 4.21, 7.36], [5.02, 2.9, 8.2], [5.02, 8.69, 8.7], [0.84, 4.21, 9.57], [0.72, 1.51, 9.57], [3.46, 2.97, 9.57], [2.51, 1.45, 10.53], [5.02, 2.9, 11.06], [1.69, 0.14, 12.0], [1.79, 2.81, 12.0], [4.05, 1.39, 12.0], [2.51, 4.35, 12.79], [2.51, 1.45, 13.41], [0.82, 1.31, 14.2], [3.23, 2.98, 14.2], [3.48, 0.06, 14.2], [0.0, 2.9, 15.15], [5.02, 0.0, 15.6], [4.2, 1.59, 16.55], [4.3, 4.26, 16.55], [1.54, 2.84, 16.55], [2.51, 1.45, 17.35], [5.02, 2.9, 17.96], [3.33, 2.76, 18.76], [3.23, 0.09, 18.76], [0.97, 1.51, 18.76], [2.51, 4.34, 19.72], [2.51, 1.46, 20.18], [1.66, 3.05, 21.14], [4.3, 1.36, 21.18], [4.06, 4.28, 21.14], [-0.01, 2.93, 22.07], [5.01, 0.08, 22.56], [0.84, 4.25, 23.29], [0.78, 1.48, 23.33], [3.43, 2.98, 23.3], [2.48, 1.65, 24.37], [5.02, 5.8, 7.01], [4.13, 7.43, 7.36], [1.85, 5.75, 7.36], [1.54, 8.56, 7.36], [2.51, 7.24, 8.2], [2.51, 4.35, 8.7], [3.35, 8.56, 9.57], [3.23, 5.86, 9.57], [0.95, 7.32, 9.57], [5.02, 5.8, 10.53], [2.51, 7.24, 11.06], [4.2, 4.49, 12.0], [4.3, 7.16, 12.0], [1.54, 5.74, 12.0], [0.0, 8.69, 12.79], [5.02, 5.79, 13.41], [3.33, 5.65, 14.2], [0.72, 7.33, 14.2], [0.97, 4.4, 14.2], [2.51, 7.24, 15.15], [2.51, 4.35, 15.6], [1.69, 5.94, 16.55], [1.79, 8.61, 16.55], [4.05, 7.19, 16.55], [0.0, 5.79, 17.35], [2.51, 7.24, 17.96], [0.82, 7.1, 18.76], [0.72, 4.43, 18.76], [3.48, 5.85, 18.76], [5.01, 0.01, 19.73], [5.01, 5.78, 20.16], [4.18, 7.38, 21.11], [1.79, 5.74, 21.08], [1.53, 8.63, 21.13], [2.51, 7.24, 21.84], [2.5, 4.3, 22.5], [3.29, 8.64, 23.38], [3.23, 5.9, 23.35], [0.87, 7.25, 23.38], [4.97, 5.63, 24.29], [0.03, 6.14, 42.3], [3.96, 7.99, 42.94], [1.91, 1.7, 43.25], [1.33, 7.55, 43.05], [1.09, 4.49, 43.1], [3.56, 5.19, 43.35], [4.37, 2.36, 43.25], [0.35, 0.67, 42.4], [2.77, 3.45, 42.49], [1.52, 0.11, 40.73], [4.22, 7.07, 40.61], [4.19, 1.51, 40.83], [4.11, 4.27, 40.99], [1.62, 2.92, 40.81], [1.59, 5.86, 40.85], [2.42, 7.31, 39.59], [4.97, 2.95, 39.55], [0.78, 1.54, 38.32], [3.31, 2.92, 38.31], [3.23, 0.07, 38.33], [3.29, 5.88, 38.32], [0.8, 7.27, 38.31], [0.72, 4.42, 38.33], [2.44, 1.51, 37.06], [4.95, 5.85, 37.06], [4.09, 1.48, 35.8], [1.57, 0.09, 35.82], [1.65, 2.95, 35.8], [1.58, 5.83, 35.8], [4.08, 4.44, 35.82], [4.15, 7.29, 35.8], [4.95, 0.06, 34.55], [2.44, 4.4, 34.55], [3.29, 2.98, 33.29], [0.8, 4.37, 33.29], [0.72, 1.52, 33.3], [0.78, 7.33, 33.29], [3.31, 0.03, 33.29], [3.23, 5.86, 33.3], [4.95, 2.96, 32.04], [2.44, 7.3, 32.04], [1.58, 2.93, 30.77], [4.08, 1.54, 30.79], [4.15, 4.4, 30.78], [4.09, 7.27, 30.77], [1.57, 5.89, 30.79], [1.65, 0.05, 30.78], [2.43, 1.51, 29.55], [4.95, 5.85, 29.5], [0.85, 4.45, 28.27], [3.29, 5.73, 28.25], [3.32, 2.88, 28.29], [3.23, 0.06, 28.3], [0.76, 1.57, 28.33], [0.66, 7.39, 28.28], [2.49, 4.25, 26.98], [4.89, 0.21, 27.07], [4.06, 4.58, 25.7], [1.68, 2.86, 25.74], [1.48, 5.78, 25.82], [1.61, 0.15, 25.87], [4.24, 7.26, 25.87], [3.97, 1.41, 25.74], [2.47, 7.29, 24.78]], "largest_force_eV_per_A": 0.051}, "notes_on_the_results": {"warnings": ["InF₃'s bare levels, and so the dipole, are those of its partly filled plane, and may be far from a real surface's. So may the line-up, where the crystals hardly bond.", "Alone, the slab of InF₃ has rearranged, moving an atom of In by 2.3 Å. Its bare levels are that slab's, and the work is measured against it.", "The calculated cell of InF₃ differs in shape from its measured one by over 5%, so the fit and the strains may not be the real crystal's."]}, "run_times": ["structure search with the learned potential PET-MAD and D3 (144 atoms): 433 s on 16 vCPUs (AMD EPYC).", "r²SCAN+rVV10 potentials and edges of a bulk crystal in our DFT code, 2 runs (8 to 20 atoms): 10 to 50 s each on 16 vCPUs (AMD EPYC, Intel Xeon).", "HSE06 band edges of a bulk crystal in our DFT code (20 atoms): 26 s on 60 vCPUs (Intel Xeon).", "HSE06 band edges of a bulk crystal in our DFT code (8 atoms): 8 s on 16 vCPUs (Intel Xeon).", "r²SCAN+rVV10 relaxation of a slab in our DFT code, 3 runs (64 to 144 atoms): 35 to 939 s each on 16 vCPUs (AMD EPYC).", "r²SCAN+rVV10 single point of a slab in our DFT code, 3 runs (64 to 144 atoms): 25 to 310 s each on 16 vCPUs (AMD EPYC)."]}